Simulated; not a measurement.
{"formula": "Y2Ag3", "space_group": "I4/mmm", "property": "orbital make-up of the electronic states", "method": {"name": "r²SCAN, with Löwdin's projections of the states", "program": "our DFT code", "known_error": "In our tests on 61 crystals, our DFT code and VASP agreed within 0.05 eV on a centre and 1 point on a share nine times in ten, but another choice of orbitals often changes a share by 10 to 60% of itself, and typically moves a centre by 0.1 eV, or by 0.3 for an early metal's d and 0.7 for a metal's p."}, "notes": ["Our DFT code projects the states on free atoms' orbitals, made orthogonal by Löwdin's method, and our own script averages over energy, so counts and shares are approximate.", "A shell's centre is the mean energy of the middle 80% of its filled states, over all its element's atoms, and its marks are the means around their 10% and 90% points. Its count includes its share of the bonds, so a formally empty shell has one too.", "Energies are from the Fermi level, and states are counted down to −12 eV, or −17 for Y 4d. A shell may have gaps between its marks, so its centre is a mean and needn't be a level. Weight in a distant band can pull a mark far out, and the centre too.", "Densities of states are of both spins, and are converged to about 5%, except beside narrow peaks and in dips. Those at the Fermi level are averaged over about 0.1 eV, so beside a steep edge they take in its tail.", "The rest of the states lies in shells that aren't named, such as most elements' outer s, or in no orbital, as between the atoms. Most metals' empty p shells aren't projected on, so their neighbours' counts and shares take in part of that weight.", "The d shell of Y is wide enough to take in part of the neighbours' states, so its weight in the filled states and at the Fermi level can be too high."], "structure": {"cell": {"a": 3.671, "c": 16.58}, "sites": [["Y", "4e", 0, 0, 0.3921], ["Ag", "2a", 0, 0, 0], ["Ag", "4e", 0, 0, 0.2073]], "relaxed_in": "r²SCAN", "starting_structure": "a calculated one from the Alexandria database"}, "values": {"filled_shells": {"Y 4d": {"electrons_per_atom": 2.2, "centre_eV": -2.01, "lower_mark_eV": -5.4, "upper_mark_eV": -0.2}, "Ag 4d": {"electrons_per_atom": 9.7, "centre_eV": -5.18, "lower_mark_eV": -5.9, "upper_mark_eV": -4.4}}, "states_at_the_fermi_level_per_eV_per_atom": 0.63, "mean_states_per_eV_per_atom_in_ranges_from_the_fermi_level": {"−1.5 to 0 eV": 0.49, "−0.3 to 0 eV": 0.58, "0 to 0.3 eV": 0.63, "0 to 1.5 eV": 0.6}, "shares_at_the_fermi_level_percent": {"Y 4d": 62, "Ag 4d": 5, "the rest": 33}, "states_at_the_fermi_level_per_eV_per_atom_of_its_element": {"Y 4d": 0.98, "Ag 4d": 0.049}}, "ground_state": {"method": "r²SCAN", "program": "our DFT code", "energy_above_hull_meV_per_atom": 18, "magnetic_order": "none"}, "notes_on_the_results": {"notes": ["Within 1.5 eV of the Fermi level the density of states, per eV and atom and averaged over about 0.1 eV, is highest (0.91) at the upper end of that range. Within 1.5 eV of the Fermi level it is lowest (0.29) at +1.05 eV."]}, "run_times": {"this_property": ["Our DFT code, r²SCAN single point with density of states (5 atoms, 10×10×10 k-mesh, 18×18×18 k-mesh for the density of states): 14 s on 16 vCPUs (AMD EPYC)."]}}